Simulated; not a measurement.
{"formula": "BiMnO3", "space_group": "Pnma", "property": "band gap", "method": {"name": "HSE06, without phonons or spin–orbit coupling, but for the values that name the coupling", "program": "dft", "known_error": "In our tests on 44 magnetic insulators of 3d metals, HSE06 missed the measured gap, mostly an edge of absorption, by 0.7 eV on average, and was usually too wide."}, "notes": ["Those differ slightly, which adds to the error of any difference between the runs, and can by itself fail a check.", "HSE06 can hold up moments and open a false gap in a compound that is really a metal, as many with one d electron or a mixed valence are.", "That is with the moments along c, and is only an estimate, since a magnet's band edges may be other states in the two methods.", "The remaining notes are on the crystal's structure and ground state.", "r²SCAN+U can choose the wrong magnetic order, or give one to a crystal that really has none."], "structure": {"cell": {"a": 5.916, "b": 7.593, "c": 5.423}, "sites": [["Bi", "4c", 0.0678, 0.25, 0.4907], ["Mn", "4a", 0, 0, 0], ["O", "4c", 0.4708, 0.25, 0.597], ["O", "8d", 0.1776, 0.5435, 0.7083]], "relaxed_in": "r²SCAN+U (U = 1.7 eV on Mn)", "starting_structure": "a calculated one from the Materials Project"}, "values": {"band_gap_eV": 1.73, "gap_type": "direct", "valence_top_at": "Γ", "conduction_bottom_at": "Γ", "least_direct_gap_eV": 1.73, "band_gap_with_spin_orbit_eV": 1.72, "sizes_of_the_largest_moments_within_atomic_spheres_μB": {"Mn": 3.36}}, "measured": ["Measured on BiMnO3 (monoclinic distorted perovskite, C2/c): band gap 0.9 eV (powder, soft X-ray emission and absorption).", "Measured on BiMnO3 (monoclinic perovskite, C2): ordered moment 3.2 μB (for Mn, 20 K, neutron powder diffraction)."], "ground_state": {"method": "r²SCAN+U", "program": "dft", "energy_above_hull_meV_per_atom": 30, "band_gap_eV": 0.45, "band_gap_with_spin_orbit_eV": 0.44, "magnetic_order": "ferromagnetic"}, "notes_on_the_results": {"notes": ["Both edges belong to the majority spin.", "The gap with spin–orbit coupling is HSE06's, less the 0.01 eV that the coupling takes from the gap in r²SCAN+U on this structure.", "The coupling changes the ground state's gap by at most a third, and on average narrows its direct gaps by under a third of the least one, so the bands are taken not to be inverted by it.", "The remaining notes are on the crystal's structure and ground state.", "Another structure of this formula, one from the Materials Project in space group C2/c, lies 9 meV per atom below the crystal.", "The gap depends on the magnetic order: on the k-points of the final runs in r²SCAN+U, an order with opposed spins at +6.2 meV per Mn has a gap about 0.5 eV wider than the given order's.", "The search for the ground state also went on from the structure and moments of another calculation of this crystal, which had ended lower than its usual starts, and whose times aren't counted here. That calculation began from its own structure, in space group Pnma, which may have been a measured one."]}, "run_times": {"this_property": ["HSE06 single point with band energies (20 atoms, 36 k-points, bands at 7 k-points, spin-polarised): 82 s on 16 vCPUs (Intel Xeon).", "PBEsol+U single point (20 atoms, 12 k-points, spin-polarised): 8 s on 4 vCPUs (Intel Xeon).", "PBEsol+U single point (20 atoms, 12 k-points, spin-polarised): 15 s on 16 vCPUs (Intel Xeon).", "PBEsol+U search for the lowest filling of the orbitals (20 atoms, 12 k-points, spin-polarised, light settings): 10 s on 4 vCPUs (Intel Xeon).", "HSE06 single point with band energies (20 atoms, 36 k-points, bands at 7 k-points, spin-polarised): 6.5 min on 16 vCPUs (Intel Xeon).", "Together these used 2.2 vCPU-hours."]}}